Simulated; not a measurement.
{"formula": "Y2RhGa8", "space_group": "P4/mmm", "property": "plasma frequency and Fermi velocity", "method": {"name": "r²SCAN", "program": "The DFT code and BoltzTraP2 26.3.1", "known_error": "In our tests on 28 metals, its plasma frequencies missed the measured ones by 13% in the median and were mostly too high, most of all in the magnets Fe and FeSn, at 1.7 and 2.6 times the measured."}, "notes": ["BoltzTraP2 interpolated the bands from 654 irreducible k-points. The sums over the Fermi surface are at 300 K, without spin–orbit coupling. The plasma frequency is Drude's, unscreened. All electrons are taken to have one mean free path λ, which isn't calculated. Correlations that make electrons heavier are left out."], "values": {"plasma_frequency_eV": 5.29, "rms_fermi_velocity_1e5_m_per_s": 7.88, "resistivity_times_mean_free_path_1e-16_ohm_m2": 14.5, "lowest_plasma_frequency_eV": 3.77, "highest_plasma_frequency_eV": 5.9, "resistivity_times_mean_free_path_along_best_axis_1e-16_ohm_m2": 11.9, "resistivity_times_mean_free_path_along_worst_axis_1e-16_ohm_m2": 26.1}, "structure": {"cell": {"a": 4.271, "c": 11.079}, "sites": [["Y", "2g", 0, 0, 0.3089], ["Rh", "1a", 0, 0, 0], ["Ga", "2e", 0, 0.5, 0.5], ["Ga", "2h", 0.5, 0.5, 0.3028], ["Ga", "4i", 0, 0.5, 0.1215]], "relaxed_in": "r²SCAN", "starting_structure": "a calculated one from the Alexandria database"}, "ground_state": {"method": "r²SCAN", "program": "dft", "energy_above_hull_meV_per_atom": 32, "magnetic_order": "none"}, "notes_on_the_results": {"notes": ["The plasma frequency is 5.90 eV in the ab plane and 3.77 along c, with a root mean square of 5.29. On their own k-mesh, these sums have 0.32 states per eV and atom at the Fermi level.", "The resistivity times λ is 11.9 × 10⁻¹⁶ Ω m² in the ab plane and 26.1 along c, with a harmonic mean of 14.5."]}, "run_times": {"this_property": ["r²SCAN single point with band energies (11 atoms, 256 k-points, bands at 50 k-points): 18 s on 4 vCPUs (AMD EPYC).", "r²SCAN single point with band energies, 6 runs (11 atoms, 256 k-points): from 10 s (bands at 105 k-points) to 23 s (bands at 654 k-points) on 16 vCPUs (AMD EPYC), summing to 89 s.", "BoltzTraP2, band interpolation and Boltzmann transport, 4 runs (11 atoms): from 5 s (5 bands, 50 irreducible k-points) to 10 s (6 bands, 654 irreducible k-points) on 4 vCPUs (AMD EPYC), summing to 27 s.", "Together these used 27 vCPU-minutes."]}}